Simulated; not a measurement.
{"formula": "Ti2Ni3Al", "space_group": "P4/mmm", "property": "orbital make-up of the electronic states", "method": {"name": "r²SCAN, with Löwdin's projections of the states", "program": "our DFT code", "known_error": "In our tests on 61 crystals, our DFT code and VASP agreed within 0.05 eV on a centre and 1 point on a share nine times in ten, but another choice of orbitals often changes a share by 10 to 60% of itself, and typically moves a centre by 0.1 eV, or by 0.3 for an early metal's d and 0.7 for a metal's p."}, "notes": ["Our DFT code projects the states on free atoms' orbitals, made orthogonal by Löwdin's method, and our own script averages over energy, so counts and shares are approximate.", "A shell's centre is the mean energy of the middle 80% of its filled states, over all its element's atoms, and its marks are the means around their 10% and 90% points. Its count includes its share of the bonds, so a formally empty shell has one too.", "Energies are from the Fermi level, and states are counted down to −12 eV, or −17 for Ti 3d and Al 3p. A shell may have gaps between its marks, so its centre is a mean and needn't be a level. Weight in a distant band can pull a mark far out, and the centre too.", "Densities of states are of both spins, and are converged to about 5%, except beside narrow peaks and in dips. Those at the Fermi level are averaged over about 0.1 eV, so beside a steep edge they take in its tail.", "The rest of the states lies in shells that aren't named, such as most elements' outer s, or in no orbital, as between the atoms. Most metals' empty p shells aren't projected on, so their neighbours' counts and shares take in part of that weight."], "values": {"filled_shells": {"Ti 3d": {"electrons_per_atom": 2.9, "centre_eV": -2.42, "lower_mark_eV": -4.3, "upper_mark_eV": -0.3}, "Ni 3d": {"electrons_per_atom": 8.8, "centre_eV": -2.52, "lower_mark_eV": -3.7, "upper_mark_eV": -1.2}, "Al 3p": {"electrons_per_atom": 2.6, "centre_eV": -4.17, "lower_mark_eV": -7.7, "upper_mark_eV": -1.0}}, "states_at_the_fermi_level_per_eV_per_atom": 0.9, "mean_states_per_eV_per_atom_in_ranges_from_the_fermi_level": {"−1.5 to 0 eV": 0.65, "−0.3 to 0 eV": 0.83, "0 to 0.3 eV": 1.15, "0 to 1.5 eV": 0.96}, "shares_at_the_fermi_level_percent": {"Ti 3d": 50, "Ni 3d": 33, "Al 3p": 6, "the rest": 11}, "states_at_the_fermi_level_per_eV_per_atom_of_its_element": {"Ti 3d": 1.36, "Ni 3d": 0.59, "Al 3p": 0.32}}, "structure": {"cell": {"a": 2.929, "c": 8.991}, "sites": [["Ti", "2g", 0, 0, 0.1718], ["Ni", "1c", 0.5, 0.5, 0], ["Ni", "2h", 0.5, 0.5, 0.3399], ["Al", "1b", 0, 0, 0.5]], "relaxed_in": "r²SCAN", "starting_structure": "a calculated one from the Alexandria database"}, "ground_state": {"method": "r²SCAN", "program": "our DFT code", "energy_above_hull_meV_per_atom": 101, "magnetic_order": "none"}, "notes_on_the_results": {"notes": ["Within 1.5 eV of the Fermi level the density of states, per eV and atom and averaged over about 0.1 eV, is highest (1.26) at +0.45 eV. Within 1.5 eV of the Fermi level it is lowest (0.29) at −1.15 eV."]}, "run_times": {"this_property": ["Our DFT code, r²SCAN single point with density of states (6 atoms, 576 k-points, 3,872-point k-mesh for the density of states): 61 s on 4 vCPUs (Intel Xeon)."]}}